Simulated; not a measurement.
{"formula": "Ru2Zn6Ga", "space_group": "C2/m", "property": "magnetic ground state among collinear orders", "method": {"name": "r²SCAN", "program": "dft", "known_error": "On metals with no moment on V to Ni or in an f shell in our tests, it told rightly whether a magnet has a net moment or is an antiferromagnet in 4 of 7, gave moments to 7 of 18 that have no magnetic order, and made weak magnets' moments several times too large. Its competing phases and elements may have used any of our builds. Put on one zero, their energies agreed within 0.13 meV per atom in nine of ten, but about one magnetic run in fifty ended in another state."}, "notes": ["The moments are spins alone, and a site's is that within a sphere whose radius is about 0.4 of its atom's shortest bond."], "caution": "Some of these results are doubtful; see the notes after them.", "values": {"magnetic_order": "antiferromagnetic", "kind_of_order_is_decided_in_this_method": false, "net_moment_μB_per_formula_unit": 0.0, "site_moments_μB": {"Ru": [0.36, -0.36]}, "list_of_orders": [{"order": "the ground state's order (spins opposed in all of the Ru–Ru pairs at 3.09 Å, none at 3.44 Å and none at 4.92 Å)", "energy_meV_per_magnetic_atom": -1.1}, {"order": "parallel spins", "energy_meV_per_magnetic_atom": 0}, {"order": "spins opposed in none of the Ru–Ru pairs at 3.09 Å, none at 3.44 Å and all at 4.92 Å", "energy_meV_per_magnetic_atom": 0.9}, {"order": "spins opposed in all of the Ru–Ru pairs at 3.09 Å, all at 3.44 Å and all at 4.92 Å", "energy_meV_per_magnetic_atom": 0.9}]}, "structure": {"cell": {"a": 12.118, "b": 3.565, "c": 6.089, "beta": 109.82}, "sites": [["Ru", "4i", 0.4477, 0, 0.6988], ["Zn", "4i", 0.1054, 0, 0.6499], ["Zn", "4i", 0.2266, 0, 0.3417], ["Zn", "4i", 0.3286, 0, 0.0016], ["Ga", "2a", 0, 0, 0]], "relaxed_in": "r²SCAN", "starting_structure": "a calculated one from the Alexandria database"}, "ground_state": {"method": "r²SCAN", "program": "dft", "energy_above_hull_meV_per_atom": 83}, "notes_on_the_results": {"notes": ["By their coarse meshes of k-points, the list's energies can be several meV off.", "The magnetic order is undecided, since the lowest states are too close to rank with confidence. One of them has a net moment of 0.7 μB per formula unit, and the values are for another. Spins are opposed in all of the Ru–Ru pairs at 3.09 Å and in none at 3.45 Å. DFT often gives a metal weak moments that the real one lacks, so this one's may not be real.", "This is the lowest state found from 14 collinear starts. The list's distances and energies, per Ru, are from rougher runs with fewer k-points, on the structure relaxed from parallel spins. With the two compared states relaxed and with the full k-points, this state lies 0.5 meV per Ru below parallel spins. The list leaves out further states, from +2.7 up.", "The ground state leaves out spin–orbit coupling, which is strong on Ru, and can change or remove the moments, and with them the order and any gap."]}}